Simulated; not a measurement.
{"formula": "CsAuCl4", "space_group": "C2/c", "property": "lattice thermal conductivity", "of": {"temperature_K": 300}, "method": {"name": "the phonons' Boltzmann equation with three-phonon, four-phonon and isotope scattering, and wave-like tunnelling between branches, on forces from r²SCAN+rVV10", "program": "The DFT code, phono3py 4.13 and FourPhonon 1.3, with our own scripts for the force constants", "known_error": "In our tests near 300 K, some in PBEsol, crystals that were too anharmonic for this method or had imaginary modes came out at 0.3 to 4 times the measured value."}, "notes": ["The crystal is taken as perfectly ordered, and any mixing of its elements on one kind of site, as in a solid solution, would usually lower the conductivity, and greatly if their masses differ widely.", "An element's sites are numbered in the order in which the structure lists them.", "Wavevectors q are in the reciprocal axes of the conventional cell.", "The values leave out spin–orbit coupling.", "The remaining notes are on the crystal's structure and ground state.", "In our tests on compounds of Rh, Ir, Pd, Pt or Au with oxygen or a halogen, the gap in r²SCAN+rVV10 was typically 30 to 50% narrower than HSE06's, which may itself be too wide."], "caution": "Some of these results are doubtful; see the notes after them.", "structure": {"cell": {"a": 13.476, "b": 6.176, "c": 9.123, "beta": 107.97}, "sites": [["Cs", "4e", 0, 0.158, 0.25], ["Au", "4c", 0.25, 0.25, 0], ["Cl", "8f", 0.0782, 0.3471, 0.9414], ["Cl", "8f", 0.2172, 0.0507, 0.6283]], "relaxed_in": "r²SCAN+rVV10", "starting_structure": "a calculated one from the Materials Project"}, "values": {"conductivity_W_per_m_K": null}, "ground_state": {"method": "r²SCAN+rVV10", "program": "dft", "energy_above_hull_meV_per_atom": 0, "magnetic_order": "none"}, "notes_on_the_results": {"notes": ["The conductivity isn't settled, since at 300 K the calculated widths of its phonons are on average 10.7% of their frequencies, and we trust this perturbation theory only up to 8%. Without four-phonon scattering, whose calculated rates are unsure once they are so high, the mean width would be 6.9%. The fitted force constants give no imaginary phonon.", "The solution itself came to 0.30 W/(m K), as a mean over directions. That and the figures below may be far off, and count as no values. In our tests, crystals that were too anharmonic mostly came out at 0.4 to 0.9 times their measured conductivities, but CuI at 4 times. The force constants were fitted to the forces in 118 randomly displaced supercells, with Born charges found by perturbation theory with r²SCAN.", "By direction, the solution came to 0.37 W/(m K) along a, 0.33 along b and 0.23 along c, and its principal values are 0.20, 0.33 and 0.37. The lowest lies 7° from the normal to a and b.", "The heat capacity is 1.30 MJ/(m³ K). In displacements as large as classical thermal motion's, the cubic forces are 21% of the harmonic ones. The strongest bonds set that figure, which says little of a loosely held atom. Over all the modes, most of which carry little heat, the phonons' widths are on average 10.7% of their frequencies, and would be 6.9% without four-phonon scattering. Four-phonon collisions make 30% of the scattering of those that carry the heat.", "Half of the heat is carried by phonons below 20 cm⁻¹, and nine tenths below 78, in a spectrum that reaches 371 and whose widest gap runs from 184 to 308. Half is carried by free paths of over 2.7 nm, in modes that hold 1.4% of the heat capacity. Half is carried by phonons that are faster than 1.1 km/s, and half by those that live longer than 2.4 ps. These medians follow whichever modes still carry the heat, so more scattering can raise them.", "By frequency, in steps of 20 cm⁻¹ from zero, the shares of the heat are 50, 24, 12, 5, 4 and 1%, with 4% above 120. By branch, counted from the lowest at each wavevector, the first 6 carry 20, 20, 24, 6, 4 and 3%, and the other 30 together 24%.", "These are the 8 modes with the largest shares of the heat on this mesh of 770 wavevectors, each with its number of equivalent wavevectors, its frequency, speed and lifetime, and their joint share: branch 3 at q = (0, 1/11, 0), ×2, 11 cm⁻¹, 2.1 km/s, 22 ps, 3.4%; branch 3 at q = (1/5, 0, 0), ×2, 12 cm⁻¹, 2.5 km/s, 14 ps, 2.9%; branch 3 at q = (1/5, 1/11, 0), ×4, 16 cm⁻¹, 2.1 km/s, 8.5 ps, 2.2%; branch 3 at q = (1/5, 0, −1/7), ×2, 16 cm⁻¹, 2.6 km/s, 8.1 ps, 2.1%; branch 3 at q = (1/5, 1/11, −1/7), ×4, 19 cm⁻¹, 2.2 km/s, 7.2 ps, 2.0%; branch 2 at q = (0, 1/11, 0), ×2, 7 cm⁻¹, 1.4 km/s, 28 ps, 1.8%; branch 1 at q = (0, 0, 1/7), ×2, 4 cm⁻¹, 1.5 km/s, 21 ps, 1.8%; branch 3 at q = (0, 1/11, 1/7), ×4, 16 cm⁻¹, 2.1 km/s, 4.8 ps, 1.3%. The modes nearest Γ also stand for the longer waves that the mesh misses, so their shares, and those of the lowest frequencies, depend on the mesh. The four-phonon rates are sampled at random, so the lifetime and share of a mode that is scattered mostly that way can be far off.", "It would be 26% higher without four-phonon scattering, 1% higher with one isotope of each element, and the same by relaxation times, which treat every collision as resisting the flow. Tunnelling between modes gives 47% of it, or 0.14 W/(m K), which is left out of the shares of the heat above. Our own correction for the longest sound waves, which phono3py's mesh samples poorly, gives 6% of the conductivity. In grains of 100 nm, whose walls scatter every phonon, it is 0.29 W/(m K), or 97% as much. That includes 0.14 W/(m K) of tunnelling, which was calculated again with the walls' scattering added to the modes' widths. Of the heat in those grains, tunnelling aside, half is carried below 22 cm⁻¹ and nine tenths below 82, and the lowest three branches carry 61%. With tunnelling, the conductivity within such a grain is 0.36 W/(m K) along a, 0.31 along b and 0.22 along c. Tunnelling isn't calculated again for the mean values without four-phonon scattering and with one isotope of each element, but is held at 0.14 W/(m K).", "By the fitted force constants, the lowest optical mode at Γ is 31 cm⁻¹, moving the atoms mostly along a, with 59% of its kinetic energy on Au and 41% on Cl (22% on Cl1 and 19% on Cl2); and the lowest mode of the waves that double the cell, at q = (1, 0, 1/2), is 14 cm⁻¹, with 38% of its kinetic energy on Cl (20% on Cl1 and 18% on Cl2), 36% on Cs and 26% on Au. Under 40 cm⁻¹ the fit can be off by tens of cm⁻¹, and can hide a weak instability. A mode can be low because its atoms are heavy, so these shares needn't show which atom is held most loosely.", "At 300 K its phonons are strongly damped. Heat then also shifts their frequencies, which is left out, and can change the value by a third or more.", "A separate calculation of its harmonic spectrum, by frozen waves, found no imaginary mode at its own wavevectors.", "The remaining notes are on the crystal's structure and ground state.", "Learned potentials relaxed some other structures of this formula and put them higher, and DFT didn't calculate them, so one may still be lower."]}, "run_times": {"this_property": ["Drawing of randomly displaced supercells: 1 s on 4 vCPUs (AMD EPYC).", "r²SCAN+rVV10 single point, 94 runs: from 9 s (60 atoms, 4 k-points) to 22 s (60 atoms, 6 k-points) on 16 vCPUs (AMD EPYC), summing to 20 min.", "r²SCAN+rVV10 single point, 28 runs: from 17 s to 33 s (both of those: 36 atoms, 4 k-points) on 4 vCPUs (AMD EPYC), summing to 12 min.", "r²SCAN DFPT permittivity and Born charges with their ground state (12 atoms, 48 k-points, further k-points of its own for the field's response): 20 s on 16 vCPUs (AMD EPYC).", "phono3py and FourPhonon, phonon Boltzmann transport with three-phonon scattering and randomly sampled four-phonon processes, after a fit of force constants to given forces (12 atoms, 770 three-phonon q-points): 6.6 min on 16 vCPUs (AMD EPYC).", "Together these used 8.0 vCPU-hours."]}}